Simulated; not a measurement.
{"formula": "Cu2InAlTe4", "space_group": "I-4", "property": "surface energy and band edges", "of": {"face": "(1 0 1)", "terminations": ["Cu, with Te at 0.58 Å and Cu at 1.37 Å beneath it as cut", "Te, with Al at 0.83 Å beneath it as cut"]}, "method": {"name": "r²SCAN+rVV10 on a slab, with HSE06 for the band edges that are marked so", "program": "dft", "known_error": "In our tests on ten faces, ionisation energies were on average 0.4 eV off in HSE06 and 0.8 in r²SCAN, and up to 1.1 and 1.7 too low (MgO), and seven faces' affinities 0.3 and 0.4 eV off on average, and up to 0.9 and 1.2; the surface energy is untested."}, "notes": ["The cut breaks 7.2 Cu–Te (2.56 to 2.58 Å) and 2.4 Al–Te (2.64 Å) bonds per nm², for the two new faces together.", "The slab's two sides differ, so its energy and stress are their means, and any pair of numbers is in the order of the terminations.", "The slab is bare and stoichiometric. A learned potential (PET-OMat) chose its cut and starting positions, from which r²SCAN+rVV10 relaxed it, with its middle held. A reconstruction may have been missed.", "The remaining notes are on the crystal's structure and ground state.", "r²SCAN+rVV10 puts Cu's and Ag's filled d levels too high, so such a compound's gap is typically 0.6 to 1.1 eV too narrow, and can close.", "With spin–orbit coupling a gap in r²SCAN+rVV10 is usually too narrow, so it needn't be nearer the real one than the gap without."], "caution": "Some of these results are doubtful; see the notes after them.", "values": {"mean_surface_energy_J_per_m2": 0.56, "ionisation_energy_eV": [4.88, 4.98], "electron_affinity_eV": [3.89, 4.0], "ionisation_energy_hse06_eV": [5.26, 5.35], "electron_affinity_hse06_eV": [3.71, 3.79], "mean_tensile_surface_stress_averaged_over_directions_N_per_m": 0.2, "outer_atoms_move_out_from_slab_middle_A": [{"Cu": -1.14}, {"Te": -0.06}]}, "structure": {"cell": {"a": 6.106, "c": 12.182}, "sites": [["Cu", "2a", 0, 0, 0], ["Cu", "2c", 0, 0.5, 0.25], ["In", "2b", 0, 0, 0.5], ["Al", "2d", 0, 0.5, 0.75], ["Te", "8g", 0.2286, 0.2372, 0.1303]], "relaxed_in": "r²SCAN+rVV10", "starting_structure": "a calculated one, made by putting other elements into a structure from the Materials Project or the Crystallography Open Database and relaxing it with the learned potential PET-OMat", "slab": {"atoms": 32, "thickness_A": 21.8, "surface_cell": {"a": 6.11, "b": 7.47, "gamma": 114.1}}}, "ground_state": {"method": "r²SCAN+rVV10", "program": "dft", "energy_above_hull_meV_per_atom": 2, "magnetic_order": "none"}, "notes_on_the_results": {"notes": ["Relaxing forms new Cu–Cu bonds of 2.81 Å.", "It moves Cu atoms by up to 1.4 Å, so the values are of a face that has rearranged, and may no longer end as it was cut.", "The values leave out spin–orbit coupling, which takes the crystal's gap from 0.99 to 0.81 eV, and can move both band edges.", "Another cut of this face gives 0.53 J/m², as the mean of its two sides."]}, "run_times": {"this_property": ["The learned potential PET-OMat, first guess at the structure, which DFT may not use (8 atoms): 9 s on 4 vCPUs (AMD EPYC).", "The learned potential PET-OMat, screening and relaxations of candidate slabs, 3 runs (at most 128 atoms): from 55 s (1 face) to 4.2 min (14 faces) on 16 vCPUs, summing to 6.4 min.", "r²SCAN+rVV10 single point, 22 runs: from 18 s (24 atoms, 9 k-points, cell with vacuum) to 3.0 min (64 atoms, 49 k-points, cell with vacuum) on 16 vCPUs (AMD EPYC), summing to 20 min.", "r²SCAN+rVV10 single point, 3 runs (8 atoms): from 18 s (128 k-points) to 21 s (150 k-points) on 4 vCPUs (AMD EPYC), summing to 58 s.", "r²SCAN+rVV10 relaxation in a fixed cell, 8 runs (cell with vacuum): from 35 s (24 atoms, 9 k-points, 5 steps) to 2.8 min (64 atoms, 9 k-points, 8 steps) on 16 vCPUs (AMD EPYC), summing to 10 min.", "r²SCAN+rVV10 single point with band energies, 4 runs (bands at 20 k-points, cell with vacuum): from 81 s (32 atoms, 20 k-points) to 4.7 min (64 atoms, 16 k-points) on 16 vCPUs (AMD EPYC), summing to 9.2 min.", "r²SCAN+rVV10 single point with band energies (8 atoms, 75 k-points, bands at 1 k-point): 7 s on 4 vCPUs (AMD EPYC).", "HSE06 single point with band energies (8 atoms, 75 k-points, bands at 2 k-points): 34 s on 16 vCPUs (AMD EPYC).", "HSE06 single point, 3 runs (24 atoms, 9 k-points, cell with vacuum): 9.8 to 11 min each on 16 vCPUs (AMD EPYC), summing to 32 min.", "HSE06 single point (48 atoms, 4 k-points, cell with vacuum): 33 min on 32 vCPUs (AMD EPYC).", "Together these used 39 vCPU-hours.", "These runs were for 5 cuts of its faces together."]}}